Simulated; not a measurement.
{"formula": "GdCrON", "space_group": "Pca2_1", "property": "Mössbauer parameters", "of": {"nucleus": "155Gd"}, "method": {"name": "r²SCAN", "program": "dft", "known_error": "In our tests its isomer shifts missed 17 measured ones by 0.02 mm/s on average, of a range of 0.7."}, "notes": ["The parameters are for atoms at rest. Velocities are for the γ ray of 86.5 keV. The coupling is eQVzz, for the ground level's tabulated quadrupole moment Q of +1270 mb (Stone, IAEA, INDC(NDS)-0833, 2021).", "The isomer shift is against a source in SmPd₃, from the density at the nucleus by a straight line that is fitted to the measured shifts of 17 sites. Thirteen of those sites are in closely related silicides, and none is in an oxide. In our tests on three metals, Vzz was 0.4 to 1.6 times the measured one.", "Spin–orbit coupling is left out, which can move the gradients at and beside Gd. In our tests it moved some heavy elements' by next to nothing, and Bi's in Bi₂Se₃ by over half.", "The gradients are those of the magnetic state, whose order, uneven filling of the orbitals or slight distortion can give a site a gradient or an asymmetry that the structure's symmetry forbids.", "The remaining notes are on the crystal's structure and ground state.", "r²SCAN can choose the wrong magnetic order, or give one to a crystal that really has none."], "caution": "The crystal's structure or ground state is in some doubt; see the notes after the results.", "structure": {"cell": {"a": 6.259, "b": 6.461, "c": 5.313}, "sites": [["Gd", "4a", 0.0853, 0.2013, 0], ["Cr", "4a", 0.128, 0.6387, -0.0014], ["O", "4a", 0.0669, 0.116, 0.5848], ["N", "4a", 0.1249, 0.4961, 0.3279]], "relaxed_in": "r²SCAN", "starting_structure": "a calculated one from the Open Quantum Materials Database"}, "values": {"sites": {"Gd": {"isomer_shift_mm_per_s": 0.48, "quadrupole_coupling_mm_per_s": 5.41, "Vzz_1e21_V_per_m2": 12.3, "asymmetry": 0.79, "Vzz_axis": "at 41° to its shortest bond (to O)"}}}, "ground_state": {"method": "r²SCAN", "program": "dft", "energy_above_hull_meV_per_atom": 364, "magnetic_order": "antiferromagnetic"}, "notes_on_the_results": {"notes": ["No hyperfine field is given, since in our tests at Eu and Gd its contact part was 3 to 8 times the whole measured field.", "The remaining notes are on the crystal's structure and ground state.", "Without a U, the gap in r²SCAN of a compound with moments on an open d shell can be several times too narrow."]}, "run_times": {"this_property": ["r²SCAN single point with electric field gradients (16 atoms, 180 k-points, spin-polarised): 95 s on 16 vCPUs (Intel Xeon)."]}}